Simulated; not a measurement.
{"series": "on Si₀.₅Ge₀.₅(100)-(2×1), with one H on each dimer atom: M(NMe₂)₄ binds at Si–H and loses NMe₂ as HNMe₂", "what_changes": "the central atom M", "about": "These values are gathered from the members' own records, and the series may have further members that aren't given here. A pair of members is compared in the methods that have both. The methods disagree on it if two put it in opposite orders, each by more than any stated margin, and it's otherwise too close to tell if one is within that margin. Signs are counted likewise. A percentage is null where the mean size is within the margin. Agreement between methods doesn't show that they're right.", "quantities": [{"quantity": "the barrier from the lowest earlier minimum on the surface to the saddle, in eV", "methods_and_checks": ["Plane-wave PAW DFT on slabs in the DFT code, with no zero-point terms. A learned potential proposed the structures, r²SCAN+rVV10 converged them, and any other method is a single point on those. This sort of step hasn't been checked against measurements. Where 17 of our saddles' energies from the gas were set against experiments, mostly for small molecules on silicon and metals, r²SCAN+rVV10 was off by 0.38 eV on average (70% of their mean size), and too low in 16. On the same structures the error was 0.30 eV (55%) in rev-vdW-DF2, 0.28 eV (51%) in RPBE. RPBE has no dispersion term, so can put a state that dispersion binds, as it does a large adsorbed molecule, far too high. The methods' agreement is therefore also counted without it."], "members": [{"member": "Hf", "note": "Its own record lists a doubt.", "r²SCAN+rVV10": 0.54, "HSE06-D3(BJ)": 0.53, "rev-vdW-DF2": 0.49, "RPBE": 0.53, "ωB97M-V": 0.8}, {"member": "Sn", "note": "Its own record lists a doubt. Its saddle is very loose, or another motion's.", "r²SCAN+rVV10": 0.49, "HSE06-D3(BJ)": 0.49, "rev-vdW-DF2": 0.38, "RPBE": 0.34, "ωB97M-V": 0.76}, {"member": "Ti", "note": "Only a part of the step has a saddle."}, {"member": "Zr", "note": "Its own record lists a doubt.", "r²SCAN+rVV10": 0.49, "HSE06-D3(BJ)": 0.49, "rev-vdW-DF2": 0.44, "RPBE": 0.5, "ωB97M-V": 0.76}], "agreement": {"margin": 0.03, "all methods but RPBE": {"on_each_member's_sign": {"agree": 3, "disagree": 0}, "on_each_pair's_order": {"agree": 2, "disagree": 0, "too_close_to_tell": 1}}, "all methods": {"on_each_member's_sign": {"agree": 3, "disagree": 0}, "on_each_pair's_order": {"agree": 1, "disagree": 0, "too_close_to_tell": 2}}, "HSE06-D3(BJ) against r²SCAN+rVV10": {"on_each_member's_sign": {"agree": 3, "disagree": 0}, "on_each_pair's_order": {"agree": 2, "disagree": 0, "too_close_to_tell": 1}, "mean_difference": -0.00333, "mean_absolute_difference_as_percent_of_the_mean_size": 0.7, "mean_absolute_difference_in_changes_between_members_as_percent_of_their_mean_size": 20.0}, "rev-vdW-DF2 against r²SCAN+rVV10": {"on_each_member's_sign": {"agree": 3, "disagree": 0}, "on_each_pair's_order": {"agree": 2, "disagree": 0, "too_close_to_tell": 1}, "mean_difference": -0.07, "mean_absolute_difference_as_percent_of_the_mean_size": 13.8, "mean_absolute_difference_in_changes_between_members_as_percent_of_their_mean_size": 120.0}, "ωB97M-V against r²SCAN+rVV10": {"on_each_member's_sign": {"agree": 3, "disagree": 0}, "on_each_pair's_order": {"agree": 2, "disagree": 0, "too_close_to_tell": 1}, "mean_difference": 0.267, "mean_absolute_difference_as_percent_of_the_mean_size": 52.6, "mean_absolute_difference_in_changes_between_members_as_percent_of_their_mean_size": 20.0}, "RPBE against r²SCAN+rVV10": {"on_each_member's_sign": {"agree": 3, "disagree": 0}, "on_each_pair's_order": {"agree": 1, "disagree": 0, "too_close_to_tell": 2}, "mean_difference": -0.05, "mean_absolute_difference_as_percent_of_the_mean_size": 11.2, "mean_absolute_difference_in_changes_between_members_as_percent_of_their_mean_size": 320.0}}}, {"quantity": "the largest rise on the whole way from the reactants to the products, any desorption included, in eV", "methods_and_checks": ["Plane-wave PAW DFT on slabs in the DFT code, with no zero-point terms. A learned potential proposed the structures, r²SCAN+rVV10 converged them, and any other method is a single point on those. This sort of step hasn't been checked against measurements. Where 17 of our saddles' energies from the gas were set against experiments, mostly for small molecules on silicon and metals, r²SCAN+rVV10 was off by 0.38 eV on average (70% of their mean size), and too low in 16. On the same structures the error was 0.30 eV (55%) in rev-vdW-DF2, 0.28 eV (51%) in RPBE. RPBE has no dispersion term, so can put a state that dispersion binds, as it does a large adsorbed molecule, far too high. The methods' agreement is therefore also counted without it."], "members": [{"member": "Hf", "note": "Its own record lists a doubt.", "r²SCAN+rVV10": 0.54, "HSE06-D3(BJ)": 0.53, "rev-vdW-DF2": 0.49, "RPBE": 1.21, "ωB97M-V": 0.8}, {"member": "Sn", "note": "Its own record lists a doubt. Its saddle is very loose, or another motion's.", "r²SCAN+rVV10": 0.49, "HSE06-D3(BJ)": 0.49, "rev-vdW-DF2": 0.38, "RPBE": 1.02, "ωB97M-V": 0.76}, {"member": "Ti", "note": "Its value was withheld."}, {"member": "Zr", "note": "Its own record lists a doubt.", "r²SCAN+rVV10": 0.49, "HSE06-D3(BJ)": 0.49, "rev-vdW-DF2": 0.44, "RPBE": 1.08, "ωB97M-V": 0.76}], "agreement": {"margin": 0.03, "all methods but RPBE": {"on_each_member's_sign": {"agree": 3, "disagree": 0}, "on_each_pair's_order": {"agree": 2, "disagree": 0, "too_close_to_tell": 1}}, "all methods": {"on_each_member's_sign": {"agree": 3, "disagree": 0}, "on_each_pair's_order": {"agree": 2, "disagree": 0, "too_close_to_tell": 1}}, "HSE06-D3(BJ) against r²SCAN+rVV10": {"on_each_member's_sign": {"agree": 3, "disagree": 0}, "on_each_pair's_order": {"agree": 2, "disagree": 0, "too_close_to_tell": 1}, "mean_difference": -0.00333, "mean_absolute_difference_as_percent_of_the_mean_size": 0.7, "mean_absolute_difference_in_changes_between_members_as_percent_of_their_mean_size": 20.0}, "rev-vdW-DF2 against r²SCAN+rVV10": {"on_each_member's_sign": {"agree": 3, "disagree": 0}, "on_each_pair's_order": {"agree": 2, "disagree": 0, "too_close_to_tell": 1}, "mean_difference": -0.07, "mean_absolute_difference_as_percent_of_the_mean_size": 13.8, "mean_absolute_difference_in_changes_between_members_as_percent_of_their_mean_size": 120.0}, "ωB97M-V against r²SCAN+rVV10": {"on_each_member's_sign": {"agree": 3, "disagree": 0}, "on_each_pair's_order": {"agree": 2, "disagree": 0, "too_close_to_tell": 1}, "mean_difference": 0.267, "mean_absolute_difference_as_percent_of_the_mean_size": 52.6, "mean_absolute_difference_in_changes_between_members_as_percent_of_their_mean_size": 20.0}, "RPBE against r²SCAN+rVV10": {"on_each_member's_sign": {"agree": 3, "disagree": 0}, "on_each_pair's_order": {"agree": 2, "disagree": 0, "too_close_to_tell": 1}, "mean_difference": 0.597, "mean_absolute_difference_as_percent_of_the_mean_size": 117.8, "mean_absolute_difference_in_changes_between_members_as_percent_of_their_mean_size": 280.0}}}, {"quantity": "the saddle's energy from the gas, in eV", "methods_and_checks": ["Plane-wave PAW DFT on slabs in the DFT code, with no zero-point terms. A learned potential proposed the structures, r²SCAN+rVV10 converged them, and any other method is a single point on those. This sort of step hasn't been checked against measurements. Where 17 of our saddles' energies from the gas were set against experiments, mostly for small molecules on silicon and metals, r²SCAN+rVV10 was off by 0.38 eV on average (70% of their mean size), and too low in 16. On the same structures the error was 0.30 eV (55%) in rev-vdW-DF2, 0.28 eV (51%) in RPBE. RPBE has no dispersion term, so can put a state that dispersion binds, as it does a large adsorbed molecule, far too high. The methods' agreement is therefore also counted without it."], "members": [{"member": "Hf", "note": "Its own record lists a doubt.", "r²SCAN+rVV10": -0.15, "HSE06-D3(BJ)": -0.3, "rev-vdW-DF2": -0.13, "RPBE": 1.06, "ωB97M-V": -0.01}, {"member": "Sn", "note": "Its own record lists a doubt. Its saddle is very loose, or another motion's.", "r²SCAN+rVV10": -0.18, "HSE06-D3(BJ)": -0.34, "rev-vdW-DF2": -0.21, "RPBE": 1.02, "ωB97M-V": -0.06}, {"member": "Ti", "note": "Only a part of the step has a saddle."}, {"member": "Zr", "note": "Its own record lists a doubt.", "r²SCAN+rVV10": -0.2, "HSE06-D3(BJ)": -0.34, "rev-vdW-DF2": -0.18, "RPBE": 1.04, "ωB97M-V": -0.06}], "agreement": {"margin": 0.03, "all methods but RPBE": {"on_each_member's_sign": {"agree": 2, "disagree": 0, "too_close_to_tell": 1}, "on_each_pair's_order": {"agree": 1, "disagree": 0, "too_close_to_tell": 2}}, "all methods": {"on_each_member's_sign": {"agree": 0, "disagree": 3}, "on_each_pair's_order": {"agree": 0, "disagree": 0, "too_close_to_tell": 3}}, "HSE06-D3(BJ) against r²SCAN+rVV10": {"on_each_member's_sign": {"agree": 3, "disagree": 0}, "on_each_pair's_order": {"agree": 1, "disagree": 0, "too_close_to_tell": 2}, "mean_difference": -0.15, "mean_absolute_difference_as_percent_of_the_mean_size": 84.9, "mean_absolute_difference_in_changes_between_members_as_percent_of_their_mean_size": 40.0}, "rev-vdW-DF2 against r²SCAN+rVV10": {"on_each_member's_sign": {"agree": 3, "disagree": 0}, "on_each_pair's_order": {"agree": 1, "disagree": 0, "too_close_to_tell": 2}, "mean_difference": 0.00333, "mean_absolute_difference_as_percent_of_the_mean_size": 13.2, "mean_absolute_difference_in_changes_between_members_as_percent_of_their_mean_size": 100.0}, "ωB97M-V against r²SCAN+rVV10": {"on_each_member's_sign": {"agree": 2, "disagree": 0, "too_close_to_tell": 1}, "on_each_pair's_order": {"agree": 1, "disagree": 0, "too_close_to_tell": 2}, "mean_difference": 0.133, "mean_absolute_difference_as_percent_of_the_mean_size": 75.5, "mean_absolute_difference_in_changes_between_members_as_percent_of_their_mean_size": 40.0}, "RPBE against r²SCAN+rVV10": {"on_each_member's_sign": {"agree": 0, "disagree": 3}, "on_each_pair's_order": {"agree": 0, "disagree": 0, "too_close_to_tell": 3}, "mean_difference": 1.22, "mean_absolute_difference_as_percent_of_the_mean_size": 688.7, "mean_absolute_difference_in_changes_between_members_as_percent_of_their_mean_size": 80.0}}}, {"quantity": "the adsorption energy, in eV", "methods_and_checks": ["Plane-wave PAW DFT on slabs in the DFT code, with no zero-point terms. A learned potential proposed the structures, r²SCAN+rVV10 converged them, and any other method is a single point on those. This sort of step hasn't been checked against measurements. Where 17 of our saddles' energies from the gas were set against experiments, mostly for small molecules on silicon and metals, r²SCAN+rVV10 was off by 0.38 eV on average (70% of their mean size), and too low in 16. On the same structures the error was 0.30 eV (55%) in rev-vdW-DF2, 0.28 eV (51%) in RPBE. RPBE has no dispersion term, so can put a state that dispersion binds, as it does a large adsorbed molecule, far too high. The methods' agreement is therefore also counted without it."], "members": [{"member": "Hf", "note": "Its own record lists a doubt.", "r²SCAN+rVV10": -0.69, "HSE06-D3(BJ)": -0.83, "rev-vdW-DF2": -0.62, "RPBE": 0.53, "ωB97M-V": -0.81}, {"member": "Sn", "note": "Its own record lists a doubt.", "r²SCAN+rVV10": -0.67, "HSE06-D3(BJ)": -0.83, "rev-vdW-DF2": -0.59, "RPBE": 0.68, "ωB97M-V": -0.82}, {"member": "Ti", "note": "Its own record lists a doubt.", "r²SCAN+rVV10": -0.64, "HSE06-D3(BJ)": -0.79, "rev-vdW-DF2": -0.58, "RPBE": 0.54, "ωB97M-V": -0.76}, {"member": "Zr", "note": "Its own record lists a doubt.", "r²SCAN+rVV10": -0.69, "HSE06-D3(BJ)": -0.83, "rev-vdW-DF2": -0.62, "RPBE": 0.53, "ωB97M-V": -0.82}], "agreement": {"margin": 0.03, "all methods but RPBE": {"on_each_member's_sign": {"agree": 4, "disagree": 0}, "on_each_pair's_order": {"agree": 2, "disagree": 0, "too_close_to_tell": 4}}, "all methods": {"on_each_member's_sign": {"agree": 0, "disagree": 4}, "on_each_pair's_order": {"agree": 0, "disagree": 1, "too_close_to_tell": 5}}, "HSE06-D3(BJ) against r²SCAN+rVV10": {"on_each_member's_sign": {"agree": 4, "disagree": 0}, "on_each_pair's_order": {"agree": 2, "disagree": 0, "too_close_to_tell": 4}, "mean_difference": -0.147, "mean_absolute_difference_as_percent_of_the_mean_size": 21.9, "mean_absolute_difference_in_changes_between_members_as_percent_of_their_mean_size": null}, "rev-vdW-DF2 against r²SCAN+rVV10": {"on_each_member's_sign": {"agree": 4, "disagree": 0}, "on_each_pair's_order": {"agree": 2, "disagree": 0, "too_close_to_tell": 4}, "mean_difference": 0.07, "mean_absolute_difference_as_percent_of_the_mean_size": 10.4, "mean_absolute_difference_in_changes_between_members_as_percent_of_their_mean_size": null}, "ωB97M-V against r²SCAN+rVV10": {"on_each_member's_sign": {"agree": 4, "disagree": 0}, "on_each_pair's_order": {"agree": 2, "disagree": 0, "too_close_to_tell": 4}, "mean_difference": -0.13, "mean_absolute_difference_as_percent_of_the_mean_size": 19.3, "mean_absolute_difference_in_changes_between_members_as_percent_of_their_mean_size": null}, "RPBE against r²SCAN+rVV10": {"on_each_member's_sign": {"agree": 0, "disagree": 4}, "on_each_pair's_order": {"agree": 0, "disagree": 0, "too_close_to_tell": 6}, "mean_difference": 1.24, "mean_absolute_difference_as_percent_of_the_mean_size": 184.8, "mean_absolute_difference_in_changes_between_members_as_percent_of_their_mean_size": null}}}, {"quantity": "the reaction energy, in eV", "methods_and_checks": ["Plane-wave PAW DFT on slabs in the DFT code, with no zero-point terms. A learned potential proposed the structures, r²SCAN+rVV10 converged them, and any other method is a single point on those. This sort of step hasn't been checked against measurements. Where 17 of our saddles' energies from the gas were set against experiments, mostly for small molecules on silicon and metals, r²SCAN+rVV10 was off by 0.38 eV on average (70% of their mean size), and too low in 16. On the same structures the error was 0.30 eV (55%) in rev-vdW-DF2, 0.28 eV (51%) in RPBE. RPBE has no dispersion term, so can put a state that dispersion binds, as it does a large adsorbed molecule, far too high. The methods' agreement is therefore also counted without it."], "members": [{"member": "Hf", "note": "Its own record lists a doubt.", "r²SCAN+rVV10": -0.15, "HSE06-D3(BJ)": -0.43, "rev-vdW-DF2": -0.13, "RPBE": 0.66, "ωB97M-V": -0.21}, {"member": "Sn", "note": "Its own record lists a doubt.", "r²SCAN+rVV10": -1.16, "HSE06-D3(BJ)": -1.45, "rev-vdW-DF2": -1.14, "RPBE": -0.25, "ωB97M-V": -1.22}, {"member": "Ti", "note": "Its own record lists a doubt.", "r²SCAN+rVV10": -0.13, "HSE06-D3(BJ)": -0.41, "rev-vdW-DF2": -0.1, "RPBE": 0.7, "ωB97M-V": -0.21}, {"member": "Zr", "note": "Its own record lists a doubt.", "r²SCAN+rVV10": -0.26, "HSE06-D3(BJ)": -0.55, "rev-vdW-DF2": -0.24, "RPBE": 0.56, "ωB97M-V": -0.32}], "agreement": {"margin": 0.03, "all methods but RPBE": {"on_each_member's_sign": {"agree": 4, "disagree": 0}, "on_each_pair's_order": {"agree": 5, "disagree": 0, "too_close_to_tell": 1}}, "all methods": {"on_each_member's_sign": {"agree": 1, "disagree": 3}, "on_each_pair's_order": {"agree": 5, "disagree": 0, "too_close_to_tell": 1}}, "HSE06-D3(BJ) against r²SCAN+rVV10": {"on_each_member's_sign": {"agree": 4, "disagree": 0}, "on_each_pair's_order": {"agree": 5, "disagree": 0, "too_close_to_tell": 1}, "mean_difference": -0.285, "mean_absolute_difference_as_percent_of_the_mean_size": 67.1, "mean_absolute_difference_in_changes_between_members_as_percent_of_their_mean_size": 1.3}, "rev-vdW-DF2 against r²SCAN+rVV10": {"on_each_member's_sign": {"agree": 4, "disagree": 0}, "on_each_pair's_order": {"agree": 5, "disagree": 0, "too_close_to_tell": 1}, "mean_difference": 0.0225, "mean_absolute_difference_as_percent_of_the_mean_size": 5.3, "mean_absolute_difference_in_changes_between_members_as_percent_of_their_mean_size": 0.9}, "ωB97M-V against r²SCAN+rVV10": {"on_each_member's_sign": {"agree": 4, "disagree": 0}, "on_each_pair's_order": {"agree": 5, "disagree": 0, "too_close_to_tell": 1}, "mean_difference": -0.065, "mean_absolute_difference_as_percent_of_the_mean_size": 15.3, "mean_absolute_difference_in_changes_between_members_as_percent_of_their_mean_size": 1.9}, "RPBE against r²SCAN+rVV10": {"on_each_member's_sign": {"agree": 1, "disagree": 3}, "on_each_pair's_order": {"agree": 5, "disagree": 0, "too_close_to_tell": 1}, "mean_difference": 0.843, "mean_absolute_difference_as_percent_of_the_mean_size": 198.2, "mean_absolute_difference_in_changes_between_members_as_percent_of_their_mean_size": 9.7}}}]}